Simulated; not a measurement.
{"formula": "NaBaBi", "space_group": "P-62m", "property": "lattice thermal conductivity", "of": {"temperature_K": 300}, "method": {"name": "the phonons' Boltzmann equation with three-phonon, four-phonon and isotope scattering, and wave-like tunnelling between branches, on forces from r²SCAN+rVV10", "program": "The DFT code, phono3py 4.13 and FourPhonon 1.3, with our own scripts for the force constants", "known_error": "In our test of r²SCAN near 300 K on 44 crystals that are bonded in three dimensions, it lay typically 13% above single crystals' measured values and 50% above polycrystals', and one in ten was off by a factor of 2."}, "notes": ["The conductivity is a mean over directions, for the perfect lattice as it is at 0 K, whether or not that survives to this temperature.", "The force constants were fitted to the forces in 100 randomly displaced supercells, with Born charges found by perturbation theory with r²SCAN.", "The strongest bonds set the cubic forces' share, which says little of a loosely held atom.", "The carriers' medians are weighted by the heat that each mode carries, and that of the free path needn't be the product of the other two. These medians follow whichever modes still carry the heat, so more scattering can raise them.", "Branches are counted from the lowest at each wavevector.", "The phonons' mesh has 1,053 wavevectors, and a listed mode's share of the heat is that of all its equivalent wavevectors together. The modes nearest Γ also stand for the longer waves that the mesh misses, so their shares, and those of the lowest frequencies, depend on the mesh.", "Tunnelling between branches is in the conductivity, and is left out of the shares of the heat and of the medians.", "An element's sites are numbered in the order in which the structure lists them.", "Wavevectors q are in the reciprocal axes of the conventional cell.", "The vibrations are calculated without spin–orbit coupling, which can shift them with such heavy atoms.", "The remaining notes are on the crystal's structure and ground state.", "The ground state's two gaps alone don't show whether spin–orbit coupling has inverted the bands.", "Without spin–orbit coupling, the gap in r²SCAN+rVV10 of a compound of Pb, Bi or Po can be far wider than the real one, as it is in PbTe and Bi₂Te₃.", "With spin–orbit coupling a gap in r²SCAN+rVV10 is usually too narrow, unless the bands are inverted, so it needn't be nearer the real one than the gap without."], "structure": {"cell": {"a": 8.6, "c": 5.125}, "sites": [["Na", "3f", 0.2404, 0, 0], ["Ba", "3g", 0.5811, 0, 0.5], ["Bi", "1b", 0, 0, 0.5], ["Bi", "2c", "1/3", "2/3", 0]], "relaxed_in": "r²SCAN+rVV10", "starting_structure": "a measured one from the Crystallography Open Database"}, "values": {"conductivity_W_per_m_K": 2.0, "conductivity_by_axis_W_per_m_K": {"a": 1.7, "b": 1.7, "c": 2.4}, "isotopically_pure_conductivity_W_per_m_K": 2.0, "conductivity_in_100_nm_grains_W_per_m_K": 1.4, "conductivity_by_axis_within_one_100_nm_grain_W_per_m_K": {"a": 1.3, "b": 1.3, "c": 1.8}, "frequency_below_which_heat_is_carried_in_100_nm_grains_cm-1": {"50%": 43, "90%": 65}, "percent_of_heat_by_the_lowest_three_branches_in_100_nm_grains": 60, "lattice_thermal_diffusivity_mm2_per_s": 1.8, "isochoric_heat_capacity_MJ_per_m3_K": 1.11, "heat_carriers": {"median_free_path_nm": 25, "median_speed_km_per_s": 1.5, "median_lifetime_ps": 19, "percent_of_heat_capacity_that_carries_half_the_heat": 2.6}, "frequency_below_which_heat_is_carried_cm-1": {"50%": 37, "90%": 62}, "percent_of_heat_by_frequency_cm-1": {"0 to 10": 2, "10 to 20": 18, "20 to 30": 16, "30 to 40": 17, "40 to 50": 19, "50 to 60": 16, "60 to 70": 6, "70 to 80": 2, "over 80": 4}, "percent_of_heat_by_branch": {"1": 21, "2": 20, "3": 27, "4": 6, "5": 5, "6": 7, "7 to 27": 14}, "modes_that_carry_the_most_heat": [{"branch": 3, "at": "q = (1/9, 0, 0)", "equivalent_wavevectors": 6, "frequency_cm-1": 14, "speed_km_per_s": 2.8, "lifetime_ps": 75, "percent_of_heat": 3.8}, {"branch": 1, "at": "q = (1/9, 0, 1/13)", "equivalent_wavevectors": 12, "frequency_cm-1": 12, "speed_km_per_s": 1.6, "lifetime_ps": 110, "percent_of_heat": 3.6}, {"branch": 3, "at": "q = (0, 0, 1/13)", "equivalent_wavevectors": 2, "frequency_cm-1": 16, "speed_km_per_s": 3.1, "lifetime_ps": 100, "percent_of_heat": 2.4}, {"branch": 3, "at": "q = (1/9, 0, 1/13)", "equivalent_wavevectors": 12, "frequency_cm-1": 22, "speed_km_per_s": 3.1, "lifetime_ps": 21, "percent_of_heat": 2.3}, {"branch": 1, "at": "q = (1/9, 0, 0)", "equivalent_wavevectors": 6, "frequency_cm-1": 8, "speed_km_per_s": 1.6, "lifetime_ps": 120, "percent_of_heat": 2.2}, {"branch": 3, "at": "q = (1/9, 0, 2/13)", "equivalent_wavevectors": 12, "frequency_cm-1": 35, "speed_km_per_s": 2.9, "lifetime_ps": 29, "percent_of_heat": 2.2}, {"branch": 3, "at": "q = (2/9, 0, 1/13)", "equivalent_wavevectors": 12, "frequency_cm-1": 33, "speed_km_per_s": 2.7, "lifetime_ps": 23, "percent_of_heat": 1.5}, {"branch": 3, "at": "q = (1/9, 1/9, 1/13)", "equivalent_wavevectors": 12, "frequency_cm-1": 30, "speed_km_per_s": 2.8, "lifetime_ps": 20, "percent_of_heat": 1.5}], "heat_capacity_weighted_anharmonic_linewidth_percent_of_frequency": 1.5, "cubic_forces_at_classical_thermal_displacements_percent_of_harmonic": 21, "four_phonon_percent_of_heat_carrying_phonons_scattering": 12, "tunnelling_percent_of_conductivity": 3}, "ground_state": {"method": "r²SCAN+rVV10", "program": "dft", "energy_above_hull_meV_per_atom": 0, "magnetic_order": "none"}, "notes_on_the_results": {"notes": ["The conductivity would be 15% higher without four-phonon scattering, and unchanged in the relaxation-time approximation.", "Our own correction for the longest sound waves, which phono3py's mesh samples poorly, gives 8% of the conductivity.", "The grains' walls are taken to scatter every phonon. The conductivity in grains includes 0.07 W/(m K) of tunnelling, which was calculated again with the walls' scattering added to the modes' widths. The values by axis within one grain include tunnelling.", "Tunnelling isn't calculated again for the mean values without four-phonon scattering and with one isotope of each element, but is held at 0.07 W/(m K).", "By the fitted force constants, the lowest optical mode at Γ is 56 cm⁻¹, moving the atoms mostly along c, with 94% of its kinetic energy on Bi (70% on Bi1 and 24% on Bi2); and the lowest mode of the waves that double the cell, at M, is 30 cm⁻¹, moving the atoms mostly perpendicular to c, with 53% of its kinetic energy on Bi (34% on Bi2 and 19% on Bi1) and 44% on Ba. Under 40 cm⁻¹ the fit can be off by tens of cm⁻¹, and can hide a weak instability. A mode can be low because its atoms are heavy, so these shares needn't show which atom is held most loosely.", "A separate calculation of its harmonic spectrum, by frozen waves, found no imaginary mode at its own wavevectors."]}, "run_times": {"this_property": ["Drawing of randomly displaced supercells: 1 s on 4 vCPUs (AMD EPYC).", "r²SCAN+rVV10 single point, 104 runs: from 7 s (36 atoms, 4 k-points) to 21 s (45 atoms, 8 k-points) on 16 vCPUs (AMD EPYC), summing to 20 min.", "r²SCAN DFPT permittivity and Born charges with their ground state (9 atoms, 96 k-points, further k-points of its own for the field's response): 31 s on 16 vCPUs (AMD EPYC).", "phono3py and FourPhonon, phonon Boltzmann transport with three-phonon scattering and randomly sampled four-phonon processes, after a fit of force constants to given forces (9 atoms, 1,053 three-phonon q-points): 2.4 min on 16 vCPUs (Intel Xeon).", "Together these used 6.2 vCPU-hours."]}}